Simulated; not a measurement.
{"formula": "BiCuOSe", "space_group": "P4/nmm", "property": "relaxed structure and ground state", "method": {"name": "SCAN", "program": "VASP 6.6.1", "in_general": "The crystal is relaxed with density functional theory in VASP, a plane-wave PAW code, using SCAN, a meta-GGA functional, with spin. DFT starts from a learned potential's guess (PET-MAD or PET-OMat) where that lies near the starting structure, and from the starting structure too where the guess goes far. A few collinear magnetic orders are tried wherever a moment survives, and the relaxation keeps the starting symmetry unless such an order lowers it. All this is at 0 K, for perfectly ordered crystals, without zero-point energy, spin–orbit coupling, a Hubbard U or long-range dispersion forces. VASP gives the energies, forces and stresses, and our own optimiser moves the atoms and the cell, with the stress corrected for the finite cutoff.", "caveats": ["Spin–orbit coupling, which is left out, may narrow or close this gap. In our tests on 266 insulators with bismuth, pooled over methods from PBE and r²SCAN to hybrids and G₀W₀, it took 0.45 eV off the gap in the median, and up to 1.7."]}, "structure": {"origin_choice": 2, "cell": {"a": 3.907, "c": 9.036}, "sites": [["Bi", "2c", 0.25, 0.25, 0.3603], ["Cu", "2a", 0.75, 0.25, 0], ["O", "2b", 0.75, 0.25, 0.5], ["Se", "2c", 0.25, 0.25, 0.829]], "relaxed_in": "SCAN", "starting_structure": "a calculated one from the Materials Project", "before_relaxation": {"space_group": "P4/nmm", "origin_choice": 2, "cell": {"a": 3.95, "c": 9.068}, "sites": [["Bi", "2c", 0.25, 0.25, 0.3602], ["Cu", "2a", 0.75, 0.25, 0], ["O", "2b", 0.75, 0.25, 0.5], ["Se", "2c", 0.25, 0.25, 0.8272]]}}, "values": {"volume_Å3_per_atom": 17.25, "density_g_per_cm3": 8.85, "formation_energy_eV_per_atom": -0.612, "band_gap_eV": 0.48, "least_direct_gap_eV": 0.55, "magnetic_order": "none"}, "notes_on_the_results": {"notes": ["Relaxed BiCuOSe: space group P4/nmm, 8 atoms in the primitive cell, 17.25 Å³ per atom, 8.85 g/cm³", "Neighbours: Bi has 4 O at 2.33 Å and 4 Se at 3.25 Å. Cu has 4 Se at 2.49 Å and 4 Cu at 2.76 Å [CuSe₄ tetrahedron, angles 103 to 113°]. O has 4 Bi at 2.33 Å. Se has 4 Cu at 2.49 Å and 4 Bi at 3.25 Å. The shortest Bi–Bi distance is 3.74 Å and Bi–Cu 3.80 Å.", "The strongest bonds, judged by their lengths, form layers, but the longer bonds between those, of which the shortest is Bi–Se at 3.25 Å, add up to enough for the network to count as three-dimensional.", "Formation energy: −0.612 eV per atom, from rhombohedral Bi (space group R-3m), fcc Cu (space group Fm-3m), O₂ molecules and trigonal Se (space group P3_121).", "Magnetism: no moments survive from a start with parallel spins.", "Band gap (SCAN): 0.48 eV, indirect, from a point near k = (0.18, 0.18, 0.01) to Γ. The least direct gap is 0.55 eV, at Z. Spin–orbit coupling, which is left out, may narrow or close this gap. In our tests on 266 insulators with bismuth, pooled over methods from PBE and r²SCAN to hybrids and G₀W₀, it took 0.45 eV off the gap in the median, and up to 1.7. Here k is in the reciprocal axes of the conventional cell."]}, "run_times": {"this_calculation": ["VASP, SCAN single point, 2 runs (8 atoms): 2.6 min (32 k-points, spin-polarised, light settings) and 2.9 min (144 k-points) on 4 vCPUs (AMD EPYC).", "The learned potential PET-OMat, finite-difference Hessian to precondition DFT's relaxation, 2 runs (8 atoms): 6 to 9 s each on 4 vCPUs.", "VASP, SCAN relaxation, 2 runs (8 atoms): 2.9 min (144 k-points, 3 steps) and 4.9 min (72 k-points, 4 steps) on 16 vCPUs.", "VASP, SCAN single point with band energies (8 atoms, 144 k-points, bands at 158 k-points): 5.6 min on 16 vCPUs (AMD EPYC).", "Together these used 4.0 vCPU-hours."]}}